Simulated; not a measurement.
{"material": "amorphous C₅₄H₄₆ at 2.159 g/cm³", "family": "covalent amorphous films", "design": {"base": "C", "second": "H", "second_percent": 46, "third": null, "third_percent": 0, "fourth": null, "fourth_percent": 0, "packing": 92}, "nominal_atomic_percent": {"C": 54.0, "H": 46.0}, "method": "One cell of this glass, which learned potentials quenched from the melt and DFT then relaxed. One cell's values scatter about the glass's. Springs hindered gas molecules from forming while it was hot, and where there is Si they also hinder any O from bonding to C or H. The density is an input. So fast a quench leaves far more dangling bonds than a real film has, and the composition may really crystallise or unmix. VASP then calculated the cells in r²SCAN+rVV10 at one k-point, without spin. A cell counts as relaxed if no force is over 0.15 eV/Å. A learned potential proposes how the ions follow a strain or a field, and directions in which it slides are pinned. That can leave one cell's modulus a fifth too high. The moduli are Voigt's averages, an upper bound. Neighbours are counted within 0.4 Å of the sum of their covalent radii but not across four-membered rings, and their means are over the atoms other than hydrogen. The mean bond length averages each kind of bond's median, and leaves out bonds to hydrogen. The formation energy is from the elements' crystals and molecules, whose runs had their own cutoff and k-meshes, with no correction. The electrons' responses are plain r²SCAN's. The spectrum is of independent electrons on a finer mesh, with the empty bands raised by HSE06's shift. The index is at 633 nm, from ε∞ in a finite field, with that spectrum's dispersion. A defect's absorption can pull a cell's index below √ε∞.", "check_against_measurements": {"summary": "Against measurements on deposited films, at their measured densities, this method's mean error, and its root-mean-square error in a change, were: Young's modulus 15% high and 31% (9 cases, and 4 with no value); index 31% high and 76% (10 cases, and 7 with no value); dielectric constant κ 4% low and 23% (13 cases, and 1 with no value). Over amorphous materials of all sorts, they were 1% high and 2% for 50 bond lengths, and 1% high and 13% for 53 coordination numbers. The index did no better than predicting no change. No formation energy or thermal conductivity was compared.", "properties": {"Young's modulus": {"bar": "missed, with an error in a change of 31%, against a bar of 22% and 143% for predicting no change", "least_change_taken_as_resolved": "37%"}, "dielectric constant κ": {"bar": "missed, with an error in a change of 23%, against a bar of 15% and 40% for predicting no change", "least_change_taken_as_resolved": "27%"}, "mean bond length": {"bar": "missed, with an error in a change of 2.7% among films, against a bar of 2% and 22% for predicting no change", "least_change_taken_as_resolved": "4%"}, "mean coordination number": {"bar": "missed, with an error in a change of 13% (15% among films), against a bar of 10% and 69% for predicting no change", "least_change_taken_as_resolved": "17%"}}, "failed": {"refractive index": "an error in a change of 76%, against a bar of 3.5% and 18% for predicting no change"}}, "atoms_in_the_cell": {"C": 80, "H": 68}, "density_g_per_cm3": 2.159, "youngs_modulus_gpa": 249.304, "mean_coordination": 3.7, "mean_bond_length_angstrom": 1.506, "formation_energy_ev_per_atom": 0.188, "pressure_gpa": 16.794, "bulk_modulus_gpa": 180.18, "shear_modulus_gpa": 98.198, "hse06_gap_between_levels_at_gamma_ev": 0.441, "failures": ["It gave no response to a field. Its gap in r²SCAN is under 0.25 eV, which is too narrow for a finite field."], "structure_from_the_learned_potential": {"cubic_cell_side_angstrom": 9.251, "positions_angstrom": {"C": [[9.158, 8.812, 8.743], [4.535, 0.261, 6.943], [1.009, 0.118, 3.022], [0.198, 2.275, 5.877], [1.049, 8.611, 7.776], [7.644, 4.784, 0.027], [7.022, 3.73, 8.4], [4.898, 7.856, 4.27], [0.971, 6.658, 4.637], [7.879, 8.357, 8.077], [7.929, 7.121, 7.503], [5.067, 8.383, 0.976], [3.567, 2.484, 1.803], [1.062, 2.281, 2.111], [0.265, 6.612, 2.408], [6.65, 0.606, 2.183], [8.275, 2.182, 3.558], [3.186, 0.188, 2.19], [1.286, 1.266, 0.915], [5.825, 7.92, 5.201], [2.792, 5.381, 2.621], [7.376, 5.077, 2.947], [3.647, 7.138, 4.508], [6.318, 8.621, 1.63], [3.357, 9.041, 6.281], [1.441, 6.781, 3.348], [7.268, 2.923, 4.451], [2.876, 7.965, 5.508], [7.234, 7.444, 1.804], [7.011, 2.464, 5.738], [2.897, 6.727, 3.191], [2.596, 1.864, 3.983], [0.126, 1.002, 9.177], [3.384, 6.502, 0.358], [6.618, 6.354, 2.719], [4.737, 1.704, 7.386], [6.635, 4.232, 4.031], [3.572, 1.464, 2.901], [3.147, 5.226, 1.173], [2.733, 3.398, 4.248], [1.563, 7.395, 5.7], [5.686, 2.649, 6.382], [2.092, 4.17, 3.098], [5.615, 7.36, 6.543], [4.192, 3.75, 4.563], [1.245, 1.514, 3.489], [0.899, 7.498, 6.887], [3.18, 3.658, 7.66], [2.446, 1.776, 9.176], [8.847, 6.159, 4.592], [2.117, 4.158, 0.71], [3.591, 2.574, 6.781], [6.708, 9.089, 7.884], [4.486, 2.702, 5.553], [8.846, 9.087, 2.699], [5.263, 3.88, 3.503], [8.035, 2.66, 8.058], [3.821, 1.643, 0.518], [8.146, 1.802, 0.041], [8.571, 7.806, 2.309], [4.736, 7.101, 0.585], [8.13, 2.0, 6.616], [8.828, 5.466, 3.246], [6.701, 6.464, 7.035], [3.03, 6.194, 8.176], [2.274, 3.251, 8.738], [9.115, 3.077, 2.589], [5.022, 1.976, 8.861], [7.007, 8.748, 5.023], [0.021, 6.494, 7.498], [5.742, 3.287, 9.144], [0.482, 4.226, 3.364], [2.199, 3.24, 1.906], [5.577, 8.644, 7.264], [3.941, 0.131, 0.904], [0.259, 5.088, 7.089], [1.767, 0.061, 1.757], [3.561, 5.032, 7.39], [7.874, 0.889, 2.762], [0.108, 1.651, 4.503]], "H": [[1.644, 8.373, 1.232], [1.083, 0.257, 7.173], [3.327, 7.296, 2.393], [8.089, 0.923, 6.738], [2.615, 7.218, 0.641], [4.649, 5.086, 7.254], [1.383, 8.698, 3.78], [4.559, 1.293, 3.324], [4.328, 3.219, 1.873], [1.275, 3.195, 8.282], [7.406, 8.591, 4.051], [5.43, 2.951, 2.987], [5.657, 3.572, 6.93], [8.981, 3.179, 8.102], [4.459, 1.734, 5.068], [7.788, 8.554, 5.744], [6.907, 5.688, 6.307], [6.509, 4.833, 4.931], [4.957, 4.618, 2.776], [0.545, 1.431, 8.272], [8.624, 4.567, 6.758], [6.721, 0.869, 8.074], [5.922, 1.397, 2.113], [6.523, 6.789, 3.686], [3.316, 8.912, 0.147], [5.707, 1.219, 9.19], [1.996, 8.586, 8.323], [2.776, 1.278, 4.868], [5.598, 6.171, 2.412], [2.709, 1.977, 6.604], [9.1, 0.624, 4.764], [3.885, 6.192, 4.995], [5.06, 4.13, 9.077], [7.365, 7.013, 0.808], [0.021, 8.154, 0.354], [6.257, 5.972, 7.903], [4.679, 6.84, 6.586], [0.411, 3.984, 4.412], [6.73, 0.55, 5.078], [2.522, 0.414, 6.521], [8.511, 3.485, 1.816], [6.886, 5.176, 0.681], [7.312, 1.182, 0.275], [1.024, 1.81, 6.408], [4.116, 4.718, 1.109], [0.33, 6.55, 8.558], [8.562, 5.441, 5.335], [1.027, 5.02, 6.325], [8.006, 5.624, 8.735], [2.37, 1.156, 8.3], [3.202, 5.247, 6.372], [4.204, 4.712, 5.061], [1.136, 4.637, 0.68], [8.481, 4.441, 0.618], [6.015, 3.243, 0.949], [8.133, 6.968, 4.649], [0.539, 6.278, 1.406], [0.628, 4.58, 7.957], [6.772, 4.267, 7.507], [3.227, 7.09, 7.606], [8.183, 2.481, 0.861], [5.072, 8.372, 3.346], [7.294, 4.452, 2.087], [5.527, 6.374, 0.53], [3.382, 8.667, 2.886], [2.199, 3.645, 5.165], [0.416, 3.325, 5.873], [1.964, 6.069, 8.196]]}}, "structure_relaxed_by_dft": {"cubic_cell_side_angstrom": 9.251, "positions_angstrom": {"C": [[9.161, 8.82, 8.757], [4.56, 0.274, 6.93], [1.026, 0.124, 3.039], [0.206, 2.284, 5.894], [1.048, 8.622, 7.782], [7.661, 4.779, 0.036], [7.036, 3.736, 8.403], [4.882, 7.797, 4.268], [0.921, 6.679, 4.651], [7.879, 8.36, 8.103], [7.936, 7.119, 7.536], [5.072, 8.383, 0.955], [3.572, 2.49, 1.793], [1.069, 2.287, 2.112], [0.253, 6.601, 2.417], [6.661, 0.616, 2.16], [8.283, 2.189, 3.575], [3.198, 0.201, 2.195], [1.292, 1.266, 0.923], [5.801, 7.894, 5.209], [2.832, 5.384, 2.607], [7.367, 5.062, 2.941], [3.602, 7.129, 4.513], [6.333, 8.634, 1.591], [3.359, 9.051, 6.286], [1.396, 6.796, 3.376], [7.284, 2.937, 4.467], [2.84, 8.0, 5.502], [7.247, 7.443, 1.779], [7.027, 2.469, 5.745], [2.846, 6.744, 3.195], [2.607, 1.884, 3.982], [0.128, 1.003, 9.19], [3.37, 6.503, 0.329], [6.621, 6.345, 2.684], [4.762, 1.727, 7.374], [6.623, 4.234, 4.032], [3.58, 1.48, 2.899], [3.153, 5.225, 1.149], [2.739, 3.423, 4.238], [1.52, 7.414, 5.706], [5.691, 2.673, 6.387], [2.097, 4.184, 3.081], [5.61, 7.361, 6.566], [4.199, 3.76, 4.542], [1.257, 1.527, 3.494], [0.877, 7.501, 6.903], [3.183, 3.65, 7.649], [2.457, 1.772, 9.172], [8.8, 6.124, 4.613], [2.111, 4.161, 0.691], [3.605, 2.568, 6.765], [6.704, 9.093, 7.921], [4.496, 2.715, 5.536], [8.854, 9.083, 2.738], [5.265, 3.88, 3.478], [8.037, 2.652, 8.063], [3.83, 1.649, 0.511], [8.141, 1.805, 0.051], [8.582, 7.806, 2.312], [4.725, 7.105, 0.566], [8.14, 1.974, 6.621], [8.813, 5.457, 3.251], [6.703, 6.459, 7.055], [2.999, 6.185, 8.159], [2.268, 3.238, 8.724], [9.122, 3.08, 2.595], [5.029, 2.0, 8.86], [7.0, 8.712, 5.002], [0.029, 6.493, 7.552], [5.746, 3.314, 9.145], [0.495, 4.232, 3.361], [2.202, 3.248, 1.892], [5.581, 8.652, 7.278], [3.946, 0.132, 0.903], [0.26, 5.089, 7.12], [1.773, 0.068, 1.768], [3.567, 5.038, 7.362], [7.873, 0.891, 2.785], [0.124, 1.658, 4.518]], "H": [[1.645, 8.371, 1.255], [1.059, 0.266, 7.174], [3.243, 7.321, 2.384], [8.133, 0.895, 6.752], [2.603, 7.216, 0.629], [4.656, 5.107, 7.261], [1.442, 8.707, 3.78], [4.577, 1.317, 3.313], [4.327, 3.232, 1.862], [1.274, 3.173, 8.256], [7.423, 8.466, 4.054], [5.449, 2.944, 2.973], [5.636, 3.597, 6.929], [8.981, 3.176, 8.099], [4.491, 1.747, 5.045], [7.761, 8.548, 5.753], [6.917, 5.693, 6.312], [6.487, 4.863, 4.916], [4.941, 4.632, 2.766], [0.544, 1.436, 8.289], [8.61, 4.589, 6.8], [6.75, 0.882, 8.059], [5.943, 1.42, 2.06], [6.502, 6.786, 3.648], [3.306, 8.91, 0.162], [5.726, 1.256, 9.196], [2.007, 8.575, 8.31], [2.788, 1.312, 4.878], [5.605, 6.164, 2.35], [2.723, 1.961, 6.582], [9.119, 0.629, 4.788], [3.766, 6.181, 5.027], [5.08, 4.171, 9.056], [7.408, 7.025, 0.772], [0.035, 8.163, 0.375], [6.27, 5.947, 7.916], [4.664, 6.851, 6.635], [0.447, 3.989, 4.41], [6.742, 0.519, 4.984], [2.54, 0.427, 6.589], [8.51, 3.492, 1.83], [6.902, 5.195, 0.674], [7.302, 1.192, 0.291], [1.038, 1.829, 6.432], [4.117, 4.718, 1.062], [0.357, 6.533, 8.607], [8.585, 5.356, 5.33], [1.013, 5.035, 6.337], [8.036, 5.608, 8.739], [2.385, 1.152, 8.292], [3.2, 5.237, 6.341], [4.236, 4.729, 5.03], [1.131, 4.649, 0.657], [8.492, 4.425, 0.63], [6.021, 3.273, 0.954], [8.039, 6.882, 4.723], [0.551, 6.252, 1.417], [0.641, 4.564, 7.972], [6.805, 4.27, 7.505], [3.15, 7.087, 7.579], [8.184, 2.49, 0.867], [5.068, 8.273, 3.323], [7.289, 4.419, 2.09], [5.514, 6.368, 0.531], [3.412, 8.691, 2.904], [2.209, 3.67, 5.161], [0.39, 3.342, 5.899], [1.941, 5.999, 8.195]]}}, "run_times": ["melt and quenches on learned NEPs in LAMMPS, and an anneal on PET-MAD-S 1.6, 6 runs (147 to 148 atoms): 5,894 to 9,495 s each on 4 vCPUs (AMD EPYC, Intel Xeon).", "r²SCAN+rVV10 relaxation in VASP, 6 runs (147 to 148 atoms): 418 to 875 s each on 16 vCPUs (AMD EPYC, Intel Xeon).", "r²SCAN response to a field in VASP (148 atoms): 528 s on 16 vCPUs (Intel Xeon).", "r²SCAN+rVV10 force constants in VASP (148 atoms): 460 s on 16 vCPUs (AMD EPYC).", "r²SCAN+rVV10 elastic constants in VASP, 6 runs (147 to 148 atoms): 495 to 913 s each on 16 vCPUs (AMD EPYC, Intel Xeon).", "HSE06 levels in VASP, 4 runs (147 to 148 atoms): 58 to 386 s each on 16 vCPUs (AMD EPYC).", "r²SCAN optical spectrum in VASP, 4 runs (147 to 148 atoms): 397 to 686 s each on 16 vCPUs (AMD EPYC, Intel Xeon).", "r²SCAN response to a field in VASP, with no result, 3 runs: 86 to 2,700 s each on 16 vCPUs (AMD EPYC, Intel Xeon)."]}